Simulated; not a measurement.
{"formula": "Y2Pt4P3", "space_group": "I-4m2", "property": "relaxed structure and formation energy", "method": {"name": "r²SCAN", "program": "our DFT code", "known_error": "On compounds other than oxides and halides in our tests, it missed measured formation enthalpies by 0.06 eV per atom and volumes by 1.6% on average. Its competing phases and elements may have used any of our builds. Put on one zero, their energies agreed within 0.13 meV per atom in nine of ten, but about one magnetic run in fifty ended in another state."}, "notes": ["A learned potential took the relaxation's first steps, and DFT finished it. No distortion of lower symmetry was looked for, except any that an order of spins or orbitals brings, so the crystal may be unstable against one.", "The values with spin–orbit coupling rest on a further run, with no atom moved. All the others leave it out. In our tests on six compounds, our DFT code and VASP differed by 0.01 eV per atom on average in the coupling's effect on the formation energy.", "The hull is built from a list of measured and predicted phases of these elements, in the same method. Most of those were relaxed by a learned potential and then loosely by DFT, which in a few left the potential's cell as it was.", "In our tests the cohesive energies of 22 transition metals missed by 0.4 eV per atom on average, and a compound carries its elements' errors in proportion.", "The states at the Fermi level are averaged over about 0.1 eV.", "A label such as Pt1 counts that element's sites, in the structure's order.", "The formation energy is relative to hcp Y (ferromagnetic in r²SCAN, unlike the real metal; the moments lower that metal by about 40 meV per Y atom), fcc Pt and black P (measured enthalpies usually start from red P or else from white P, which lies higher).", "Our list of phases has no other structure of this formula, so none was compared."], "values": {"formation_energy_eV_per_atom": -1.193, "energy_above_hull_meV_per_atom": 34, "cohesive_energy_eV_per_atom": 5.76, "band_gap_eV": 0.0, "states_at_fermi_level_per_eV_per_atom": 0.25, "unenhanced_sommerfeld_coefficient_mJ_per_K2_per_mol_of_atoms": 0.6, "density_g_per_cm3": 10.96, "volume_Å3_per_atom": 17.69, "magnetic_order": "none", "formation_energy_with_spin_orbit_eV_per_atom": -1.169, "band_gap_with_spin_orbit_eV": 0.0, "states_at_fermi_level_with_spin_orbit_per_eV_per_atom": 0.25, "dimensions_of_bonding": 3, "is_polar": false, "nearest_neighbours_Å": {"Pt–P": 2.29, "Y–P": 3.07}, "neighbours": {"Y": "6 P (4 at 3.07 and 2 at 3.09 Å) and 9 Pt at 3.14 to 3.33 Å [YP₆ trigonal prism]", "Pt1": "3 P at 2.29 Å and 5 Y (4 at 3.17 and 1 at 3.33 Å) [PtP₃ trigonal plane]", "Pt2": "4 P (2 at 2.47 and 2 at 2.52 Å), 4 Pt at 2.91 Å and 4 Y (2 at 3.14 and 2 at 3.20 Å)", "P1": "4 Pt at 2.29 Å and 4 Y at 3.09 Å [distorted PPt₄Y₄ triangular dodecahedron]", "P2": "5 Pt (1 at 2.29, 2 at 2.47 and 2 at 2.52 Å) and 4 Y at 3.07 Å"}, "lowest_mixture_of_other_formulas": [{"formula": "YPt3P", "space_group": "P4mm", "share_of_atoms": 0.417, "formation_energy_eV_per_atom": -1.109, "structure_is_by_analogy": true}, {"formula": "YPtP", "space_group": "P-6m2", "share_of_atoms": 0.417, "formation_energy_eV_per_atom": -1.518, "structure_is_from": "the Materials Project"}, {"formula": "PtP2", "space_group": "Pa-3", "share_of_atoms": 0.167, "formation_energy_eV_per_atom": -0.794, "structure_is_from": "the Materials Project"}], "energy_above_that_mixture_meV_per_atom": 34}, "structure": {"cell": {"a": 4.107, "c": 18.884}, "sites": [["Y", "4e", 0, 0, 0.1279], ["Pt", "4e", 0, 0, 0.3042], ["Pt", "4f", 0, 0.5, 0.4976], ["P", "2c", 0, 0.5, 0.25], ["P", "4e", 0, 0, 0.4254]], "relaxed_in": "r²SCAN", "before_relaxation": {"source": "a guess, made by putting other elements into another crystal's structure, and relaxing or resizing it with learned potentials", "space_group": "I-4m2", "cell": {"a": 4.106, "c": 18.957}, "sites": [["Y", "4e", 0, 0, 0.1302], ["Pt", "4e", 0, 0, 0.3045], ["Pt", "4f", 0, 0.5, 0.5048], ["P", "2c", 0, 0.5, 0.25], ["P", "4e", 0, 0, 0.4255]]}}, "notes_on_the_results": {"notes": ["Through its 6 P, Y shares faces with 2 Y, edges with 2 Y and 9 Pt, and corners with 8 Y (Y–P–Y 124 to 142°) and 10 Pt. Through its 3 P, Pt1 shares edges with 5 Y, and corners with 2 Y and 10 Pt (Pt–P–Pt 101 to 127°). Through its 4 P, Pt2 shares edges with 4 Y and 6 Pt, and corners with 8 Y and 4 Pt (Pt–P–Pt 124 to 125°).", "No lower state came from starting with parallel spins."]}, "run_times": {"relaxation_and_ground_state": ["The learned potential PET-MAD, first guess at the structure, which DFT may not use (9 atoms): 14 s on 4 vCPUs (AMD EPYC).", "Our DFT code, r²SCAN single point, 5 runs (9 atoms): from 11 s (243 k-points, light settings) to 24 s (576 k-points) on 4 vCPUs (AMD EPYC), summing to 81 s.", "Our DFT code, r²SCAN relaxation (9 atoms, 243 k-points, 7 steps): 30 s on 4 vCPUs (AMD EPYC).", "Our DFT code, r²SCAN single point with band energies (9 atoms, 400 k-points, bands at 157 k-points): 13 s on 16 vCPUs (AMD EPYC).", "Our DFT code, r²SCAN single point with density of states (9 atoms, 147 k-points, 1,176-point k-mesh for the density of states): 30 s on 4 vCPUs (Intel Xeon).", "Our DFT code, r²SCAN+SOC single point with density of states (9 atoms, 147 k-points, 1,176-point k-mesh for the density of states): 23 s on 16 vCPUs (AMD EPYC).", "Together these used 20 vCPU-minutes."]}}